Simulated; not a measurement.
{"material": "amorphous Al₇₃Si₂₇ oxynitride with 26% N", "family": "silicate glasses and oxynitrides", "design": {"base": "Al", "second": "Si", "second_percent": 27, "third": null, "third_percent": 0, "fourth": null, "fourth_percent": 0, "nitrogen": 26}, "nominal_atomic_percent": {"Al": 29.83, "N": 15.37, "O": 43.76, "Si": 11.03}, "method": "The learned potential PET-MAD-S 1.6 cooled 6 melts of about 99 atoms (starting temperature 3700 to 4300 K) at 80 to 95 K/ps, with its pressure corrected to DFT's, to 45% of their starting temperature, and then to 300 K in a few ps. r²SCAN+rVV10 then relaxed each glass's atoms and volume at 0 K. Springs kept the hot anions from pairing. So fast a quench leaves more disorder than a real glass has, and the composition may really crystallise or unmix. VASP then calculated the cells in r²SCAN+rVV10 at one k-point, without spin. A cell counts as relaxed if no force is over 0.15 eV/Å. A learned potential proposes how the ions follow a strain or a field, and directions in which it slides are pinned. That can leave one cell's modulus a fifth too high. The moduli are Voigt's averages, an upper bound. Neighbours are counted within 1.32 times the cation's usual distance to its three nearest anions, and their means are over the cations. The mean bond length averages each kind of bond's median. The formation energy is from the elements' crystals and molecules, whose runs had their own cutoff and k-meshes, with no correction. The electrons' responses are plain r²SCAN's. The spectrum is of independent electrons on a finer mesh, with the empty bands raised by HSE06's shift. Tauc's line is fitted where α is 30,000 to 200,000 per cm, and no gap is given where it ends well below the cells' lowest transitions. The index is at 633 nm, from ε∞ in a finite field, with that spectrum's dispersion.", "check_against_measurements": {"summary": "Against measurements on dense films and bulk glasses of oxides and oxynitrides, this method's mean error, and its root-mean-square error in a change, were: density 1% low and 5% (45 cases); Young's modulus 18% low and 21% (29 cases); index 1% high and 3% (34 cases); dielectric constant κ 3% low and 37% (76 cases); Tauc gap 13% low and 23% (31 cases, and 1 with no value). Over amorphous materials of all sorts, they were 1% high and 2% for 50 bond lengths, and 1% high and 13% for 53 coordination numbers. No formation energy or thermal conductivity was compared.", "properties": {"density": {"bar": "met", "least_change_taken_as_resolved": "12%"}, "Young's modulus": {"bar": "missed, with an error in a change of 21% (23% among films), against a bar of 11% and 64% for predicting no change", "least_change_taken_as_resolved": "26%"}, "refractive index": {"bar": "missed, with an error in a change of 4.1% among films, against a bar of 3.5% and 19% for predicting no change", "least_change_taken_as_resolved": "7%"}, "dielectric constant κ": {"bar": "missed, with an error in a change of 37% (45% among films), against a bar of 15% and 90% for predicting no change", "least_change_taken_as_resolved": "45%"}, "Tauc gap": {"bar": "missed, with an error in a change of 23%, against a bar of 9% and 39% for predicting no change", "least_change_taken_as_resolved": "26%"}, "mean bond length": {"bar": "missed, with an error in a change of 2.7% among films, against a bar of 2% and 22% for predicting no change", "least_change_taken_as_resolved": "4%"}, "mean coordination number": {"bar": "missed, with an error in a change of 13% (15% among films), against a bar of 10% and 69% for predicting no change", "least_change_taken_as_resolved": "17%"}}}, "density_g_per_cm3": {"mean": 3.039, "standard_error": 0.018, "cells": 6}, "youngs_modulus_gpa": {"mean": 171.431, "standard_error": 4.535, "cells": 6}, "refractive_index": {"mean": 1.758, "standard_error": 0.007, "cells": 4}, "static_dielectric_constant": {"mean": 8.407, "standard_error": 0.228, "cells": 4}, "tauc_gap_ev": {"mean": 5.151, "standard_error": 0.167, "cells": 4}, "mean_coordination": {"mean": 4.302, "standard_error": 0.024, "cells": 6}, "mean_bond_length_angstrom": {"mean": 1.792, "standard_error": 0.002, "cells": 6}, "formation_energy_ev_per_atom": {"mean": -2.606, "standard_error": 0.007, "cells": 6}, "reuss_lower_bound_on_youngs_modulus_gpa": 164.618, "neighbours": {"Al": {"N": {"number": 1.153, "median_distance_angstrom": 1.872}, "O": {"number": 3.254, "median_distance_angstrom": 1.816}}, "N": {"Al": {"number": 2.242, "median_distance_angstrom": 1.872}, "Si": {"number": 1.231, "median_distance_angstrom": 1.71}}, "O": {"Al": {"number": 2.224, "median_distance_angstrom": 1.816}, "Si": {"number": 0.575, "median_distance_angstrom": 1.652}}, "Si": {"N": {"number": 1.723, "median_distance_angstrom": 1.71}, "O": {"number": 2.292, "median_distance_angstrom": 1.652}}}, "spectrum": {"note": "Near and below the gap it includes the defect states that so fast a quench leaves.", "photon_energy_ev": [4.2, 4.7, 5.2, 5.7, 6.2, 6.7, 7.2, 7.7, 8.2], "epsilon_2": [0.009, 0.023, 0.057, 0.152, 0.234, 0.5, 0.743, 1.043, 1.398]}, "notes_on_the_results": {"remarks": ["HSE06's highest filled and lowest empty levels at Γ, which may be a defect's, lie 4.73, 4.09, 4.55, 4.54 eV apart in the cells. It puts the six levels on each side of the gap 0.96 eV further apart, on average, than r²SCAN does.", "Tauc's line is fitted to the cells' mean r²SCAN spectrum of independent electrons, raised by that much, where α is 30,000 to 200,000 cm⁻¹. α first reaches 10,000 cm⁻¹ at 5.30 eV and 100,000 cm⁻¹ at 7.00 eV.", "The cells' own indices are 1.764, 1.766, 1.763, 1.738, and those cells' mean density is 3.044 g/cm³."]}, "run_times": ["melt and quench on the learned potential PET-MAD-S 1.6 (with VASP's single points, to correct its pressure), 6 runs (98 to 100 atoms): 2,518 to 10,465 s each on 4 vCPUs (AMD EPYC, Intel Xeon).", "r²SCAN+rVV10 relaxation in VASP, 6 runs (98 to 100 atoms): 286 to 575 s each on 16 vCPUs (AMD EPYC).", "r²SCAN response to a field in VASP, 4 runs (98 to 100 atoms): 375 to 725 s each on 16 vCPUs (AMD EPYC, Intel Xeon).", "r²SCAN+rVV10 force constants in VASP, 4 runs (98 to 100 atoms): 345 to 1,360 s each on 16 vCPUs (AMD EPYC, Intel Xeon).", "r²SCAN+rVV10 elastic constants in VASP, 6 runs (98 to 100 atoms): 436 to 1,611 s each on 16 vCPUs (AMD EPYC, Intel Xeon).", "HSE06 levels in VASP, 4 runs (98 to 100 atoms): 85 to 122 s each on 16 vCPUs (AMD EPYC, Intel Xeon).", "r²SCAN optical spectrum in VASP, 4 runs (98 to 100 atoms): 289 to 786 s each on 16 vCPUs (AMD EPYC, Intel Xeon)."]}